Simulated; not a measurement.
{"property": "core-level binding energies and their shifts (XPS)", "surface": "bare Mo(110)", "species": "SiH3 (silyl radical), after a reaction on the surface. It is split into SiH (bonded to the surface's Mo) and 2 × H (bonded to the surface's Mo). Within the adsorbate 2 Si–H bonds opened.", "structure_from": "r²SCAN+rVV10 in our DFT code relaxed it, after a search with a learned potential. That search was for the whole adsorbate and met this product on the way, so other products may lie lower, and the barrier to it wasn't calculated. In that functional it lies at -4.90 eV from the clean slab and the free adsorbate.", "series": ["Core levels of the products of the adsorption of SiHx on bare Mo(110), changing the number of H", "Core levels of the products of the adsorption of SiH3 on the close-packed faces of bare metals, changing the metal", "Core levels of the products of the adsorption of SiH3 on the metals, nitrides and oxides that meet in selective deposition, changing the surface"], "slab": "The slab was cut from the bulk crystal, with 4 atomic layers. The lowest 2 are held at the bulk's places. Here its cell has 64 Mo, Si and 3 H in all, on 1.12 nm², which makes 0.89 of the added species per nm².", "definition": "A binding energy is the energy that takes one electron out of that atom's core shell, with the other electrons relaxed and the nuclei held, as in the main line of an X-ray photoelectron spectrum (XPS). It counts from the Fermi level. For a shift from a gas, the clean face's work function is added. A shift is this line less the other, so that a positive one is a higher binding energy. Its initial-state part is the change in the depth of the shell's Kohn–Sham level without a hole, and its final-state part is the rest, which is negative where the hole is better screened. Satellites, multiplets and vibrations are left out.", "method": "Plane-wave PAW DFT in VASP 6.6.1, in r²SCAN, RPBE and PBEsol, all on that one structure, with a cutoff of 450 eV, real-space projectors, Gaussian smearing of 0.15 eV, a Γ-centred 3×3 mesh, and the Coulomb kernel cut off across the vacuum. The PAW files are Mo_sv, Si_GW and H. Each energy is the difference of two self-consistent total energies, with and without the hole (ΔSCF). The hole is spherical and has no spin, and the rest of the core is frozen. The runs have no spin. The electron goes to the Fermi level. Our own classical correction, for a charge and its mirror image with the calculated dipole, takes out the repulsion of the hole's periodic images. Charges are Bader's, from critic2, and count the hole's own. They're only a rough guide to a shift, since a hole makes its atom's basin swell, and the border between two atoms of one element moves easily. So a species' gain of Bader electrons overstates what the hole draws from the slab, most of all where its atom is bonded to the surface. A bond here is a distance within about 0.4 Å of the sum of two covalent radii. For H that is 0.3 Å, so a line's fragment may be named without an H that bridges to the surface.", "scale": "The calculation gives only differences, so each functional is made to match one measured line of each element, which no shift depends on: Si 2p3/2 at 107.1 eV in SiH4 gas (our estimate from the 107.3 eV that Ozaki et al., 2016 give for Si 2p, which we take for the doublet's centre); Mo 3d5/2 at 227.9 eV from the Fermi level in molybdenum (as given by the X-Ray Data Booklet).", "known_errors": "Our lab check was on faces of metals, clean and with atoms or small molecules. r²SCAN missed 19 measured shifts of the substrate's own top atoms by 0.07 eV on average, or 20% of their mean size (RPBE by 0.06 eV and PBEsol by 0.06 eV), and by 0.1 at most, and had the right sign in 15 of the 15 of 0.2 eV or more. It missed 34 binding energies by 0.20 eV on average, or 0.05% (RPBE by 0.26 eV and PBEsol by 0.27 eV), and by 0.7 at most. In a change of those from one species or surface to another it missed by 0.29 eV, or 23% of the changes' mean size. That met our own marks. It had no case like this one, with such a species on this sort of substrate, so these values' errors may be larger. On the molecules by which we chose the PAW files, r²SCAN's shifts differed on average from those of all-electron PySCF, whose whole core relaxes, by 0.18 eV for Si (7%; 6 molecules; 0.11 eV in the final-state part alone) and 0.17 eV for Mo (3%; 4 molecules; 0.04 eV in the final-state part alone). In tests on Al, Cu or Ru, a line moved by 0.02 eV on average and 0.07 at most with the holes twice as far apart, at the same coverage (6 holes, in PBEsol); by 0.01 eV on average and 0.02 at most with a finer k-mesh (6 holes, in PBEsol); by 0.04 eV on average and 0.14 at most with a cutoff of 600 eV and exact projectors (6 holes, in r²SCAN). At the top of a tall species the holes' distance moved one by 0.11 eV. No thicker slab of a metal was tested. No shift of a surface species from a free molecule was checked against measurements, and such a one also has the error of the face's vacuum level. The lines are for this coverage, and include the field of the species in the other cells. In three PBEsol tests outside metals, a quarter of the coverage moved a line by 0.14 to 0.37 eV, or 14 to 27% of the species' change to the vacuum level. A line also depends on its structure: bonds 0.02 Å shorter moved one molecule's Hf 4f by 0.22 eV.", "substrate": {"about": "Its own lines are of a hole in a supercell of 64 atoms of the bulk crystal, at the slab's calculated lattice. The scales' crystals have lattices of their own, so even a pure metal's line can differ a little from the one that sets its scale.", "binding_energy_eV": {"Mo 3d5/2": {"r²SCAN": 227.9, "RPBE": 227.9, "PBEsol": 227.9}}, "clean_face's_work_function_eV": {"r²SCAN": 4.63, "RPBE": 4.45, "PBEsol": 4.74}, "work_function_with_the_species_in_r²SCAN_eV": 4.69}, "lines": [{"line": "Si 2p3/2", "atom": "Si1", "which_is": "Si in SiH, bonded to H, and to 4 Mo of the surface", "atoms_like_it_with_itself": 1, "bond_lengths_ang": {"H": [1.49], "surface Mo": [2.44, 2.46, 2.75, 2.81]}, "height_over_the_clean_face's_outermost_heavy_atom_ang": 1.8, "binding_energy_eV": {"r²SCAN": 98.54, "RPBE": 98.66, "PBEsol": 98.78}, "shifts": [{"from": "free SiH4's Si bonded to 4 H", "eV": {"r²SCAN": -3.93, "RPBE": -4.0, "PBEsol": -3.58}, "initial-state_part_in_r²SCAN_eV": 0.21, "final-state_part_in_r²SCAN_eV": -4.14}], "in_r²SCAN": {"bader_charge_without_and_with_the_hole_e": [0.3, -0.41], "species'_gain_of_bader_electrons_with_the_hole": 1.37, "correction_for_the_hole's_images_already_included_eV": 0.0}}, {"line": "Mo 3d5/2", "atom": "Mo2", "which_is": "surface Mo bonded to H and 10 Mo, and to Si of the species", "atoms_like_it_with_itself": 2, "bond_lengths_ang": {"H": [1.99], "Mo": "2.68 to 3.28", "species Si": [2.46]}, "height_over_the_clean_face's_outermost_heavy_atom_ang": 0.0, "binding_energy_eV": {"r²SCAN": 227.7, "RPBE": 227.68, "PBEsol": 227.67}, "shifts": [{"from": "the substrate's own line", "eV": {"r²SCAN": -0.2, "RPBE": -0.21, "PBEsol": -0.22}, "initial-state_part_in_r²SCAN_eV": -0.13, "final-state_part_in_r²SCAN_eV": -0.07}], "in_r²SCAN": {"bader_charge_without_and_with_the_hole_e": [0.15, -0.33], "range_of_the_like_atoms'_initial-state_shifts_from_this_one_eV": [0.0, 0.23], "correction_for_the_hole's_images_already_included_eV": 0.0}}, {"line": "Mo 3d5/2", "atom": "Mo3", "which_is": "surface Mo bonded to 2 H and 10 Mo", "atoms_like_it_with_itself": 1, "bond_lengths_ang": {"H": [1.94, 2.04], "Mo": "2.67 to 3.17"}, "height_over_the_clean_face's_outermost_heavy_atom_ang": 0.0, "binding_energy_eV": {"r²SCAN": 227.83, "RPBE": 227.81, "PBEsol": 227.8}, "shifts": [{"from": "the substrate's own line", "eV": {"r²SCAN": -0.06, "RPBE": -0.09, "PBEsol": -0.1}, "initial-state_part_in_r²SCAN_eV": 0.04, "final-state_part_in_r²SCAN_eV": -0.1}], "in_r²SCAN": {"bader_charge_without_and_with_the_hole_e": [0.25, -0.19], "correction_for_the_hole's_images_already_included_eV": 0.0}}, {"line": "Mo 3d5/2", "atom": "Mo4", "which_is": "surface Mo bonded to 10 Mo, and to Si of the species", "atoms_like_it_with_itself": 2, "bond_lengths_ang": {"Mo": "2.66 to 3.28", "species Si": [2.44]}, "height_over_the_clean_face's_outermost_heavy_atom_ang": 0.0, "binding_energy_eV": {"r²SCAN": 227.61, "RPBE": 227.6, "PBEsol": 227.6}, "shifts": [{"from": "the substrate's own line", "eV": {"r²SCAN": -0.28, "RPBE": -0.29, "PBEsol": -0.3}, "initial-state_part_in_r²SCAN_eV": -0.25, "final-state_part_in_r²SCAN_eV": -0.03}], "in_r²SCAN": {"bader_charge_without_and_with_the_hole_e": [-0.02, -0.51], "range_of_the_like_atoms'_initial-state_shifts_from_this_one_eV": [0.0, 0.25], "correction_for_the_hole's_images_already_included_eV": 0.0}}, {"line": "Mo 3d5/2", "atom": "Mo5", "which_is": "surface Mo bonded to H and 10 Mo", "atoms_like_it_with_itself": 2, "bond_lengths_ang": {"H": [1.9], "Mo": "2.65 to 3.15"}, "height_over_the_clean_face's_outermost_heavy_atom_ang": 0.0, "binding_energy_eV": {"r²SCAN": 227.73, "RPBE": 227.71, "PBEsol": 227.7}, "shifts": [{"from": "the substrate's own line", "eV": {"r²SCAN": -0.17, "RPBE": -0.19, "PBEsol": -0.19}, "initial-state_part_in_r²SCAN_eV": -0.08, "final-state_part_in_r²SCAN_eV": -0.09}], "in_r²SCAN": {"bader_charge_without_and_with_the_hole_e": [0.11, -0.33], "range_of_the_like_atoms'_initial-state_shifts_from_this_one_eV": [0.0, 0.05], "correction_for_the_hole's_images_already_included_eV": 0.0}}], "agreement_of_the_functionals": {"shifts_whose_sign_they_agree_on": 4, "shifts_whose_sign_they_disagree_on": 0, "other_shifts_within_0.1_eV_of_zero_in_one_or_more": 1, "their_mean_span": "0.10 eV, or 11% of the shifts' mean size"}, "clean_face's_top_atoms'_binding_energies_in_r²SCAN_eV": ["Mo bonded to 10 Mo, 0.0 Å deep: 227.71", "Mo bonded to 14 Mo, 2.1 Å deep: 228.03"], "structure": {"about": "In Å, with z along the outward normal. The atoms with lines are numbered, and the rest of the species and the slab's nearest atoms follow.", "cell_ang": [[10.891, 0.0, 0.0], [-3.63, 10.268, 0.0], [0.0, 0.0, 20.0]], "atoms": ["Si1 0.00 0.00 0.00", "Mo2 0.98 1.36 -1.80", "Mo3 -7.19 1.27 -1.80", "Mo4 -0.88 -1.34 -1.85", "Mo5 -6.29 -1.29 -1.83", "H 0.07 0.02 1.49", "H -7.54 -0.41 -0.70", "H -8.49 2.22 -0.72", "Mo -7.21 -2.56 -3.96", "Mo -5.38 -0.01 -3.97", "Mo -1.77 -2.60 -4.01", "Mo -8.11 0.00 -3.96", "Mo 1.89 2.59 -4.00", "Mo -6.29 2.56 -3.97", "Mo 0.05 -0.01 -3.98", "Mo 0.07 -3.85 -1.83", "Mo 0.01 3.87 -1.84", "Mo 1.82 -1.27 -1.72", "Mo -3.58 -1.28 -1.83", "Mo -1.73 1.26 -1.73", "Mo -5.39 -3.86 -1.84", "Mo -4.45 1.26 -1.84", "Mo -8.13 3.85 -1.84", "Mo -2.67 -0.01 -3.97", "Mo -0.85 2.56 -3.96", "Mo 0.96 -2.58 -3.97", "Mo -4.48 -2.58 -3.97", "Mo -2.66 -3.86 -1.86", "Mo -5.39 3.83 -1.84", "Mo -8.12 -3.84 -1.84"]}, "run_times": ["the ground state of a slab in VASP, in PBEsol and then RPBE and then r²SCAN (68 atoms): 2,504 s on 16 vCPUs (AMD EPYC).", "a core hole of a slab in VASP, in PBEsol and then RPBE and then r²SCAN, 5 runs (68 atoms): 2,057 to 3,403 s each on 16 vCPUs (AMD EPYC)."]}